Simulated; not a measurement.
{"formula": "TlAuPuSe3", "space_group": "Cmcm", "property": "electric field gradients and quadrupole couplings", "method": {"name": "r²SCAN+rVV10", "program": "dft", "known_error": "These runs use the DFT code's usual PAW data, as the ground state did."}, "notes": ["The gradients are for atoms at rest. Vzz is the tensor's principal value of largest size. A coupling is the size of eQVzz/h, for the isotope's tabulated quadrupole moment Q (Stone, IAEA, INDC(NDS)-0833, 2021). A site's number counts its element's sites in the structure's order.", "Spin–orbit coupling is left out, which can move the gradients at and beside Tl, Au and Pu. In our tests it moved some heavy elements' by next to nothing, and Bi's in Bi₂Se₃ by over half.", "We haven't compared a gradient at Tl with measurement, so the known error doesn't cover it.", "The gradients are those of the magnetic state, whose order, uneven filling of the orbitals or slight distortion can give a site a gradient or an asymmetry that the structure's symmetry forbids. Where it makes a site's atoms differ, the largest is given. An NQR line leaves out the hyperfine field of that order, which would split it.", "The remaining notes are on the crystal's structure and ground state.", "A partly filled 5f shell has several states in r²SCAN, and a calculation can end in one that is up to 0.1 eV per atom above the lowest, with another gap and another ranking of the magnetic orders.", "r²SCAN puts the filled 5f levels of plutonium too high and the empty ones too low, so the real gap may be much wider than r²SCAN's.", "r²SCAN+rVV10 can choose the wrong magnetic order, or give one to a crystal that really has none."], "caution": "Some of these results are doubtful; see the notes after them.", "values": {"sites": {"Tl": {"Vzz_1e21_V_per_m2": -6.09, "asymmetry": 0.9}, "Au": {"Vzz_1e21_V_per_m2": -15.6, "asymmetry": 0.26, "Vzz_axis": "along c", "isotope": "197Au", "quadrupole_coupling_size_MHz": 206, "highest_NQR_line_MHz": 104}, "Pu": {"Vzz_1e21_V_per_m2": null}, "Se1": {"Vzz_1e21_V_per_m2": -16.0, "asymmetry": 0.5}, "Se2": {"Vzz_1e21_V_per_m2": 19.9, "asymmetry": 0.11}}}, "structure": {"cell": {"a": 4.179, "b": 14.027, "c": 10.749}, "sites": [["Tl", "4c", 0, 0.2502, 0.25], ["Au", "4c", 0, 0.5587, 0.25], ["Pu", "4a", 0, 0, 0], ["Se", "4c", 0, 0.9337, 0.25], ["Se", "8f", 0, 0.3651, 0.5363]], "relaxed_in": "r²SCAN+rVV10", "starting_structure": "a calculated one from the Alexandria database"}, "ground_state": {"method": "r²SCAN+rVV10", "program": "dft", "energy_above_hull_meV_per_atom": 16, "magnetic_order": "ferromagnetic", "kind_of_order_is_decided_in_this_method": null}, "notes_on_the_results": {"notes": ["In 10²¹ V/m², Vzz comes out as +22.6 (asymmetry 0.82) at Pu. That isn't given as a value, since the f shell may be partly filled, and this calculation can't be relied on for which of its orbitals are filled.", "By Löwdin's projections in the DFT code, Au's d orbitals hold 9.64 electrons, and dxy + dx²−y² − (dxz + dyz)/2 − dz² is +0.09, with z along the axis of Vzz. These counts move charge from anions to cations, so they compare only between sites with like neighbours, and to about 0.03 electron. A positive imbalance makes Vzz more positive, but uneven p orbitals, which aren't counted, often outweigh it.", "The gradient at Au is less sure than the known error says. Those of linear gold(I) were 11 to 38% too small, and those of square-planar gold(III) up to 1.9 mm/s off, most of all where the measured one is near zero.", "Where the asymmetry is near 1, Vzz's sign and axis say little.", "The remaining notes are on the crystal's structure and ground state.", "The ground state's moments on plutonium are the spins alone, without the orbital moments that spin–orbit coupling brings. The real moments on plutonium, and their order, may be quite different, or they may vanish.", "The magnetic order is undecided, since the states that were compared may fill their orbitals differently.", "We don't give the band gap with spin–orbit coupling and a verdict on whether the magnetic order is decided, which are in doubt."]}, "run_times": {"this_property": ["r²SCAN+rVV10 single point with electric field gradients (12 atoms, 144 k-points, spin-polarised): 3.5 min on 4 vCPUs (Intel Xeon).", "r²SCAN+rVV10 single point (12 atoms, 144 k-points, spin-polarised): 6.4 min on 16 vCPUs (Intel Xeon).", "Together these used 1.9 vCPU-hours."]}}